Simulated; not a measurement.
{"formula": "CoS2", "space_group": "Pnma", "property": "band gap", "method": {"name": "HSE06, without phonons or spin–orbit coupling, but for the values that name the coupling", "program": "dft", "known_error": "In our tests on eight compounds of Cr, Fe, Co or Ni without moments, HSE06's gap was always wider than the measured one, by 0.5 to 2.3 eV, about as much as it lay above plain r²SCAN's."}, "notes": ["If this gap lies between the filled and the empty d levels of Co, HSE06 may overstate it, since in pyrite it sets such levels over 1 eV farther apart than GW does (Zhang and Jiang, 2021, Front. Chem. 9, 747972).", "HSE06's band edges were sought on its k-mesh, at points where the ground state's bands lie at or near their edges, and where its own levels pointed to a narrower gap. So a place that symmetry doesn't fix is usually taken from those bands, and is only rough.", "The change that spin–orbit coupling makes to the gap is from HSE06 made self-consistent with it.", "Coordinates of k are in the reciprocal axes of the conventional cell."], "caution": "The crystal's structure or ground state is in some doubt; see the notes after the results.", "structure": {"cell": {"a": 19.136, "b": 3.349, "c": 5.447}, "sites": [["Co", "4c", 0.0759, 0.25, 0.0709], ["Co", "4c", 0.3039, 0.25, 0.0444], ["S", "4c", 0.1236, 0.25, 0.4418], ["S", "4c", 0.2649, 0.25, 0.6661], ["S", "4c", 0.3576, 0.25, 0.4267], ["S", "4c", 0.4924, 0.25, 0.717]], "relaxed_in": "r²SCAN", "starting_structure": "a guess, made by putting other elements into another crystal's structure, and relaxing or resizing it with learned potentials"}, "values": {"band_gap_eV": 0.84, "gap_type": "indirect", "valence_top_at": "near k = (0, 0.12, 0)", "conduction_bottom_at": "near k = (0, 0.39, 0.41)", "least_direct_gap_eV": 1.19, "least_direct_gap_at": "near k = (0.15, 0.2, 0)", "band_gap_with_spin_orbit_eV": 0.84, "least_direct_gap_with_spin_orbit_eV": 1.19}, "measured": ["Measured on CoS2 (Pa-3): band gap 0 eV (a metal, no gap)."], "ground_state": {"method": "r²SCAN", "program": "dft", "energy_above_hull_meV_per_atom": 34, "band_gap_eV": 0.13, "magnetic_order": "none"}, "notes_on_the_results": {"notes": ["The remaining notes are on the crystal's structure and ground state.", "The crystal lies 34 meV per atom above another structure of this formula, a measured one (COD 9007682) in space group Pa-3."]}, "run_times": {"this_property": ["HSE06 single point with band energies (24 atoms, 80 k-points, bands at 10 k-points): 51 s on 32 vCPUs (Intel Xeon).", "HSE06 single point with band energies (24 atoms, 15 k-points, bands at 13 k-points): 18 s on 16 vCPUs (AMD EPYC).", "HSE06 single point (24 atoms, 80 k-points): 40 s on 32 vCPUs (Intel Xeon).", "HSE06 single point (24 atoms, 15 k-points): 10 s on 16 vCPUs (AMD EPYC).", "r²SCAN+SOC single point with band energies (24 atoms, 36 k-points, with a search for the band edges over many further k-points): 12 s on 16 vCPUs (AMD EPYC).", "HSE06+SOC single point with band energies (24 atoms, 15 k-points, bands at 4 k-points): 2.7 min on 32 vCPUs (Intel Xeon).", "Together these used 2.4 vCPU-hours."]}}